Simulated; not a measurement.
{"formula": "Sr2Mg12Zn7", "space_group": "P-6", "property": "electric field gradients and quadrupole couplings", "method": {"name": "r²SCAN", "program": "dft", "known_error": "In our tests on 74 crystals, 83 quadrupole couplings of various elements lay typically 10% from the measured ones, and within 25% four times in five, though small ones can be far off."}, "caution": "Some of these results are doubtful; see the notes after them.", "structure": {"cell": {"a": 11.196, "c": 4.252}, "sites": [["Sr", "1a", 0, 0, 0], ["Sr", "1d", "1/3", "2/3", 0.5], ["Mg", "3j", 0.0987, 0.3828, 0], ["Mg", "3j", 0.3885, 0.2112, 0], ["Mg", "3k", 0.0486, 0.7617, 0.5], ["Mg", "3k", 0.5434, 0.115, 0.5], ["Zn", "1e", "2/3", "1/3", 0], ["Zn", "3j", 0.0746, 0.6138, 0], ["Zn", "3k", 0.2491, 0.0399, 0.5]], "relaxed_in": "r²SCAN", "starting_structure": "a calculated one from the Alexandria database"}, "values": {"sites": null}, "ground_state": {"method": "r²SCAN", "program": "dft", "energy_above_hull_meV_per_atom": 23, "magnetic_order": "none"}, "notes_on_the_results": {"notes": ["The gradients are for atoms at rest. Vzz is the tensor's principal value of largest size, in 10²¹ V/m², and η its asymmetry. C_Q is the size of eQVzz/h, for ⁶⁷Zn, which has spin 5/2 and Q = +122 mb (Stone, IAEA, INDC(NDS)-0833, 2021). A site's number counts its element's sites in the structure's order. None is given as a value, since a gradient at Zn didn't settle.", "The gradient at Zn1 didn't settle, since its Vzz of about +0.46 changes by 0.21 on a coarser mesh of k-points.", "At Zn2, Vzz = −2.46 at right angles to c and η = 0.41, so ⁶⁷Zn has C_Q = 7.26 MHz and its highest NQR line at 2.11 MHz.", "At Zn3, Vzz = +1.26 at right angles to c (towards a neighbouring Mg) and η = 0.20, so ⁶⁷Zn has C_Q = 3.72 MHz and its highest NQR line at 1.11 MHz. A coarser mesh of k-points changes it by 17%.", "Vzz at other sites: Sr1 −1.74, Sr2 −2.45, Mg1 −0.66, Mg2 −0.67, Mg3 +0.40, Mg4 −0.39.", "At another element's site that isn't called unsure, a coarser mesh of k-points may change the gradient by up to a quarter, or by 0.04 × 10²¹ V/m² where it is small."]}, "run_times": {"this_property": ["r²SCAN single point with electric field gradients, 2 runs (21 atoms): 24 s (300 k-points) and 25 s (540 k-points) on 16 vCPUs (AMD EPYC)."]}}